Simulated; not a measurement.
{"formula": "La2Mg7", "space_group": "R-3m", "property": "Bader charges", "method": {"name": "r²SCAN, with Bader's analysis of the density", "program": "our DFT code", "known_error": "In our tests on over 100 crystals, our DFT code's and VASP's mean charges of an element differed by 0.01 e in the median, and by about 0.3 e at most, in perchlorates, where our DFT code's match a calculation with all the electrons."}, "notes": ["Sites are numbered by element in the order of the structure's list, and are given only where an element's atoms differ by 0.05 e or more.", "A Bader charge is not an oxidation state: in a salt it's usually smaller, and in an alloy it also counts how the atoms share the space.", "Our own script averages the atoms' charges, and gives any maximum of the density on a bond between two like atoms of a non-metal or metalloid to those atoms.", "Electrons between the atoms, as in an electride, count as an atom's unless the density has a maximum there."], "values": {"mean_charges_e": {"La": 0.96, "Mg": -0.2}, "charges_of_unlike_sites_e": {"La1": 0.8, "La2": 1.12, "Mg1": 0.3, "Mg2": -1.3, "Mg3": -1.41, "Mg4": 0.55, "Mg5": 0.1}, "mean_basin_volumes_Å3": {"La": 31.6, "Mg": 25.0}, "electrons_outside_the_atoms_per_formula_unit": 0.5}, "structure": {"cell": {"a": 6.12, "c": 45.019}, "sites": [["La", "6c", 0, 0, 0.3473], ["La", "6c", 0, 0, 0.4472], ["Mg", "3a", 0, 0, 0], ["Mg", "6c", 0, 0, 0.1111], ["Mg", "6c", 0, 0, 0.2216], ["Mg", "9d", 0.5, 0, 0.5], ["Mg", "18h", 0.1656, 0.8344, 0.723]], "relaxed_in": "r²SCAN", "starting_structure": "a calculated one from the Alexandria database"}, "ground_state": {"method": "r²SCAN", "program": "our DFT code", "energy_above_hull_meV_per_atom": 40, "magnetic_order": "none"}, "notes_on_the_results": {"notes": ["The density has maxima away from the nuclei, whose 0.50 electrons per formula unit belong to no atom.", "The basins leave out 2% of the cell, where the density is under 0.001 electrons per bohr³ or belongs to no atom."]}, "run_times": {"this_property": ["Our DFT code, r²SCAN single point with Bader charges (18 atoms, 242 k-points): 26 s on 16 vCPUs (AMD EPYC)."]}}